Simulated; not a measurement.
{"formula": "Li4GeS4", "space_group": "Pnma", "property": "relaxed structure and ground state", "method": {"name": "r²SCAN+rVV10", "program": "dft", "in_general": "The crystal is relaxed with density functional theory in a plane-wave PAW code, using r²SCAN+rVV10, with spin. That is r²SCAN, a meta-GGA functional, with the nonlocal rVV10 term for dispersion forces. DFT starts from a learned potential's guess (PET-MAD or PET-OMat) where that lies near the starting structure, and from the starting structure too where the guess goes far. A few collinear magnetic orders are tried wherever a moment survives, and the relaxation keeps the starting symmetry unless such an order lowers it. All this is at 0 K, for perfectly ordered crystals, without zero-point energy, spin–orbit coupling or a Hubbard U."}, "structure": {"cell": {"a": 14.005, "b": 7.705, "c": 6.128}, "sites": [["Li", "4a", 0, 0, 0], ["Li", "4c", 0.0879, 0.25, 0.3722], ["Li", "8d", 0.1776, 0.5006, 0.8139], ["Ge", "4c", 0.4113, 0.25, 0.8528], ["S", "4c", 0.0625, 0.25, 0.7686], ["S", "4c", 0.4147, 0.25, 0.2131], ["S", "8d", 0.1567, 0.5135, 0.2198]], "relaxed_in": "r²SCAN+rVV10", "starting_structure": "a measured one from the Crystallography Open Database", "before_relaxation": {"space_group": "Pnma", "cell": {"a": 14.034, "b": 7.755, "c": 6.15}, "sites": [["Li", "4a", 0, 0, 0], ["Li", "4c", 0.0873, 0.25, 0.3685], ["Li", "8d", 0.1768, 0.5027, 0.8003], ["Ge", "4c", 0.4108, 0.25, 0.8506], ["S", "4c", 0.061, 0.25, 0.7685], ["S", "4c", 0.4129, 0.25, 0.2034], ["S", "8d", 0.1572, 0.5149, 0.2242]]}}, "values": {"volume_Å3_per_atom": 18.37, "density_g_per_cm3": 2.3, "formation_energy_eV_per_atom": -1.21, "cohesive_energy_eV_per_atom": 3.75, "band_gap_eV": 2.9, "least_direct_gap_eV": 2.96, "magnetic_order": "none"}, "measured": ["Measured at an unlisted temperature: a = 14.034 Å, b = 7.755 Å and c = 6.150 Å (Solid State Ionics 154, 789, 2002; COD 1531922). The relaxed volume is 1.2% smaller. In the measured cell, the relaxed fractional coordinates put every atom within 0.09 Å of its measured place."], "notes_on_the_results": {"notes": ["Relaxed Li₄GeS₄: space group Pnma, 36 atoms in the primitive cell, 18.37 Å³ per atom, 2.30 g/cm³", "Neighbours: Li1 has 6 S (2 at 2.55, 2 at 2.58 and 2 at 2.87 Å) and 2 Li at 2.74 Å [LiS₆ octahedron, uneven bonds, angles 86 to 94°]. Li2 and Li3 have 4 S at 2.39 to 2.53 Å [LiS₄, with angles of 94 to 124°]. Ge has 4 S (3 at 2.21 and 1 at 2.24 Å) [GeS₄ tetrahedron]. S1 has 1 Ge at 2.24 Å and 5 Li (1 at 2.46, 2 at 2.53 and 2 at 2.55 Å). S2 has 1 Ge at 2.21 Å and 5 Li (2 at 2.40, 1 at 2.48 and 2 at 2.87 Å). S3 has 1 Ge at 2.21 Å and 4 Li at 2.39 to 2.58 Å. The shortest Li–Ge distance is 2.99 Å.", "Formation energy: −1.210 eV per atom, from bcc Li (space group Im-3m), Ge (space group Fd-3m) and orthorhombic S₈ (space group Fddd).", "Magnetism: no moments survive from a start with parallel spins.", "Band gap (r²SCAN+rVV10): 2.90 eV, indirect, from Γ to a point near k = (0, 0, 0.32). The least direct gap is 2.96 eV, at Γ. Here k is in the reciprocal axes of the conventional cell."]}, "run_times": {"this_calculation": ["The learned potential PET-MAD, first guess at the structure, which DFT may not use (36 atoms): 14 s on 4 vCPUs (Intel Xeon).", "r²SCAN+rVV10 single point, 2 runs (36 atoms): 7 s (60 k-points) and 10 s (18 k-points, spin-polarised) on 16 vCPUs (AMD EPYC).", "r²SCAN+rVV10 relaxation (36 atoms, 18 k-points, 5 steps): 10 s on 16 vCPUs (AMD EPYC).", "r²SCAN+rVV10 single point with band energies, 3 runs (36 atoms, 18 k-points): from 9 s (bands at 36 k-points) to 21 s (bands at 18 k-points) on 16 vCPUs, summing to 44 s.", "Together these used 20 vCPU-minutes."]}}